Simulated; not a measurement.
{"formula": "NaMnGe2O6", "space_group": "C2/c", "property": "surface energy and band edges", "of": {"face": "(1 0 0)", "termination": "half a plane of NaMn, with O at 1.04 Å beneath it as cut"}, "method": {"name": "r²SCAN+U (U = 1.7 eV on Mn) on a slab", "program": "dft"}, "notes": ["The cut leaves half of one plane on each side, and a face that ends in a whole plane can have very different values.", "The cut breaks 16.4 Na–O (2.34 to 2.74 Å) and 12.3 Mn–O (1.92 to 2.24 Å) bonds per nm², for the two new faces together.", "The slab is bare and stoichiometric. A learned potential (PET-OMat) chose its cut and starting positions, from which r²SCAN+U relaxed it, with its middle held.", "The remaining notes are on the crystal's structure and ground state.", "In our tests on oxides, the gap in r²SCAN with a U missed measured ones by 0.5 eV on average, and was about as often too wide as too narrow.", "r²SCAN+U can choose the wrong magnetic order, or give one to a crystal that really has none."], "caution": "Some of these results are doubtful; see the notes after them.", "structure": {"cell": {"a": 9.854, "b": 8.716, "c": 5.597, "beta": 104.77}, "sites": [["Na", "4e", 0, 0.1967, 0.25], ["Mn", "4e", 0, 0.588, 0.25], ["Ge", "8f", 0.2083, 0.0932, 0.7564], ["O", "8f", 0.1092, 0.419, 0.1535], ["O", "8f", 0.1353, 0.0148, 0.9856], ["O", "8f", 0.1379, 0.2743, 0.6847]], "relaxed_in": "r²SCAN+U (U = 1.7 eV on Mn)", "starting_structure": "a calculated one from the Materials Project", "slab": {"atoms": 100, "thickness_A": 23.8, "surface_cell": {"a": 5.6, "b": 8.72, "gamma": 90.0}}}, "values": {"surface_energy_J_per_m2": null, "ionisation_energy_eV": null, "electron_affinity_eV": null}, "ground_state": {"method": "r²SCAN+U", "program": "dft", "energy_above_hull_meV_per_atom": 3, "magnetic_order": "ferromagnetic"}, "notes_on_the_results": {"notes": ["More than 3.5 Å below the face, neighbouring atoms move 0.5 Å against each other as the slab relaxes, so it may no longer be a piece of this crystal. So its figures are unreliable, and none is given as a value.", "In the slab's middle, the orbitals that have a U started from the crystal's own filling. Near its faces they went on from a thinner slab's, which had started from that too. The free atoms were slightly shaken. Some or all of the outer Mn ions ended in another filling than the crystal's. The outer ions' other fillings weren't searched, and one may lie lower."], "on_the_method": {"known_error": "None applies, since it gives no value."}}, "run_times": {"this_property": ["The learned potential PET-OMat, first guess at the structure, which DFT may not use (20 atoms): 9 s on 4 vCPUs (Intel Xeon).", "The learned potential PET-OMat, screening and relaxations of candidate slabs, 4 runs: from 1.7 min (at most 96 atoms, 1 face) to 10 min (at most 96 atoms, 13 faces) on 16 vCPUs (AMD EPYC), summing to 22 min.", "r²SCAN+U relaxation in a fixed cell, 11 runs (spin-polarised): from 21 s (20 atoms, 72 k-points, 5 steps) to 5.4 min (100 atoms, 12 k-points, cell with vacuum, 7 steps) on 16 vCPUs (AMD EPYC), summing to 17 min.", "r²SCAN+U single point, 5 runs (20 atoms, spin-polarised): from 23 s (4×4×4 k-mesh) to 2.0 min (160 k-points) on 4 vCPUs, summing to 4.5 min.", "r²SCAN+U single point, 11 runs (spin-polarised): from 27 s (40 atoms, 9 k-points, cell with vacuum) to 18 min (100 atoms, 70 k-points, cell with vacuum) on 16 vCPUs (AMD EPYC), summing to 36 min.", "r²SCAN+U single point with band energies, 3 runs (spin-polarised, cell with vacuum): from 3.2 min (60 atoms, 30 k-points, bands at 29 k-points) to 6.2 min (100 atoms, 20 k-points, bands at 20 k-points) on 16 vCPUs (AMD EPYC), summing to 15 min.", "r²SCAN+U single point with band energies (20 atoms, 32 k-points, bands at 1 k-point, spin-polarised): 16 s on 4 vCPUs (AMD EPYC).", "HSE06 single point (20 atoms, 32 k-points, spin-polarised): 24 s on 16 vCPUs (AMD EPYC).", "HSE06 single point (40 atoms, 9 k-points, spin-polarised, cell with vacuum): 35 min on 16 vCPUs (AMD EPYC).", "HSE06 single point, unfinished (60 atoms, 9 k-points, spin-polarised, cell with vacuum): 10 h on 16 vCPUs (AMD EPYC).", "Together these used 194 vCPU-hours.", "These runs were for 4 cuts of its faces together."]}}